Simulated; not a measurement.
{"formula": "K3HCl2", "space_group": "P-3m1", "property": "spin–orbit splittings at the band edges", "method": {"name": "r²SCAN with spin–orbit coupling", "program": "dft", "known_error": "In our tests on 11 semiconductors with no atom heavier than tellurium, r²SCAN's split-off energies were typically 5% under the measured ones (in Carrier and Wei, arXiv:cond-mat/0403409), while its gaps are usually too narrow, and its spin splittings have had only one test against measurement (Sakano et al., arXiv:1205.3005)."}, "notes": ["The bands, and so the gap, were made self-consistent with spin–orbit coupling, with no atom moved.", "The crystal has an inversion, which with time reversal keeps every level twofold, so no band's spins are split.", "The remaining notes are on the crystal's structure and ground state.", "The gap in r²SCAN+rVV10 is typically 20 to 30% too narrow, by our tests."], "structure": {"cell": {"a": 4.279, "c": 10.539}, "sites": [["K", "1a", 0, 0, 0], ["K", "2d", "1/3", "2/3", 0.353], ["H", "1b", 0, 0, 0.5], ["Cl", "2d", "1/3", "2/3", 0.8236]], "relaxed_in": "r²SCAN+rVV10", "starting_structure": "a calculated one from the Open Quantum Materials Database"}, "values": {"r²SCAN_gap_without_the_coupling_eV": 4.24, "r²SCAN_gap_with_the_coupling_eV": 4.24, "valence_top_at": "H", "conduction_bottom_at": "A", "valence_spin_splitting_meV": 0, "valence_spin_splitting_coefficient_α_eV_Å": 0, "conduction_spin_splitting_meV": 0, "conduction_spin_splitting_coefficient_α_eV_Å": 0}, "ground_state": {"method": "r²SCAN+rVV10", "program": "dft", "energy_above_hull_meV_per_atom": 12, "magnetic_order": "none"}, "notes_on_the_results": {"notes": ["Without the coupling, neither edge is a threefold level that lies clear of the other bands, so no split-off energy is given."]}, "run_times": {"this_property": ["r²SCAN single point, 2 runs (6 atoms): 5 s (81 k-points) and 7 s (243 k-points) on 4 vCPUs (Intel Xeon).", "r²SCAN single point with band energies, 2 runs (6 atoms, 81 k-points): 6 s (bands at 24 k-points) and 9 s (bands at 59 k-points) on 4 vCPUs (Intel Xeon).", "r²SCAN+SOC single point with band energies (6 atoms, 81 k-points, with a search for the band edges over many further k-points): 7 s on 16 vCPUs (Intel Xeon).", "Together these used 3.7 vCPU-minutes."]}}